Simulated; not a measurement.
{"material": "amorphous Zr₃₆Hf₃₄La₃₀ oxide", "family": "amorphous high-κ oxides", "design": {"base": "Hf", "second": "Zr", "second_percent": 36, "third": "La", "third_percent": 30, "fourth": null, "fourth_percent": 0, "nitrogen": 0}, "nominal_atomic_percent": {"Hf": 11.93, "La": 10.53, "O": 64.91, "Zr": 12.63}, "method": "One cell of this glass, which learned potentials quenched from the melt and DFT then relaxed. One cell's values scatter about the glass's. Springs kept the hot anions from pairing. So fast a quench leaves more disorder than a real glass has, and the composition may really crystallise or unmix. VASP then calculated the cells in r²SCAN+rVV10 at one k-point, without spin. A cell counts as relaxed if no force is over 0.15 eV/Å. A learned potential proposes how the ions follow a strain or a field, and directions in which it slides are pinned. That can leave one cell's modulus a fifth too high. The moduli are Voigt's averages, an upper bound. Neighbours are counted within 1.32 times the cation's usual distance to its three nearest anions, and their means are over the cations. The mean bond length averages each kind of bond's median. The formation energy is from the elements' crystals and molecules, whose runs had their own cutoff and k-meshes, with no correction. The electrons' responses are plain r²SCAN's. The spectrum is of independent electrons on a finer mesh, with the empty bands raised by HSE06's shift. Tauc's line is fitted where α is 30,000 to 200,000 per cm, and no gap is given where it ends well below the cells' lowest transitions. The index is at 633 nm, from ε∞ in a finite field, with that spectrum's dispersion.", "check_against_measurements": {"summary": "Against measurements on dense films and bulk glasses of oxides and oxynitrides, this method's mean error, and its root-mean-square error in a change, were: density 1% low and 5% (45 cases); Young's modulus 18% low and 21% (29 cases); index 1% high and 3% (34 cases); dielectric constant κ 3% low and 37% (76 cases); Tauc gap 13% low and 23% (31 cases, and 1 with no value). Over amorphous materials of all sorts, they were 1% high and 2% for 50 bond lengths, and 1% high and 13% for 53 coordination numbers. No formation energy or thermal conductivity was compared.", "properties": {"density": {"bar": "met", "least_change_taken_as_resolved": "12%"}, "Young's modulus": {"bar": "missed, with an error in a change of 21% (23% among films), against a bar of 11% and 64% for predicting no change", "least_change_taken_as_resolved": "26%"}, "refractive index": {"bar": "missed, with an error in a change of 4.1% among films, against a bar of 3.5% and 19% for predicting no change", "least_change_taken_as_resolved": "7%"}, "dielectric constant κ": {"bar": "missed, with an error in a change of 37% (45% among films), against a bar of 15% and 90% for predicting no change", "least_change_taken_as_resolved": "57%"}, "Tauc gap": {"bar": "missed, with an error in a change of 23%, against a bar of 9% and 39% for predicting no change", "least_change_taken_as_resolved": "26%"}, "mean bond length": {"bar": "missed, with an error in a change of 2.7% among films, against a bar of 2% and 22% for predicting no change", "least_change_taken_as_resolved": "4%"}, "mean coordination number": {"bar": "missed, with an error in a change of 13% (15% among films), against a bar of 10% and 69% for predicting no change", "least_change_taken_as_resolved": "17%"}}}, "known_limit": "In the comparison with measurements, five of nine films with much La or Zr had a calculated κ of 1.6 to 1.8 times the measured one, though two of LaLuO₃ had a third too little. So a rise in κ that comes from adding either may not be real.", "atoms_in_the_cell": {"Hf": 12, "La": 10, "O": 65, "Zr": 13}, "density_g_per_cm3": 7.177, "youngs_modulus_gpa": 123.346, "mean_coordination": 6.657, "mean_bond_length_angstrom": 2.245, "formation_energy_ev_per_atom": -3.732, "static_dielectric_constant": 23.504, "refractive_index": 2.134, "tauc_gap_ev": 5.15, "bulk_modulus_gpa": 118.485, "shear_modulus_gpa": 46.493, "electronic_dielectric_constant": 4.412, "hse06_gap_between_levels_at_gamma_ev": 4.868, "failures": [], "structure_from_the_learned_potential": {"cubic_cell_side_angstrom": 11.038, "positions_angstrom": {"Hf": [[8.576, 10.876, 5.531], [1.055, 0.882, 5.103], [3.275, 10.276, 7.516], [9.79, 1.709, 2.285], [7.503, 2.923, 10.48], [7.051, 5.045, 6.989], [9.541, 5.907, 5.651], [3.64, 3.953, 0.768], [5.734, 6.839, 0.754], [10.661, 8.084, 10.741], [10.785, 9.288, 3.191], [7.509, 9.607, 2.081]], "La": [[5.298, 5.685, 4.245], [4.806, 10.564, 10.847], [6.344, 8.395, 7.204], [10.966, 9.305, 7.429], [9.984, 2.838, 7.717], [1.156, 4.375, 4.041], [2.687, 7.369, 1.869], [4.841, 10.531, 4.254], [8.879, 5.721, 2.025], [5.82, 1.601, 8.063]], "O": [[1.991, 5.375, 0.43], [0.563, 7.28, 9.033], [3.594, 4.16, 4.233], [6.641, 3.839, 8.719], [3.494, 0.876, 8.836], [6.114, 1.402, 10.567], [10.231, 6.043, 11.018], [9.024, 5.327, 7.742], [7.01, 3.955, 3.162], [2.184, 8.102, 7.306], [4.456, 6.581, 10.213], [4.498, 5.677, 1.818], [10.097, 8.075, 1.678], [8.377, 1.394, 9.237], [1.335, 8.085, 3.681], [1.629, 8.344, 0.098], [4.052, 2.045, 1.531], [5.572, 1.824, 4.02], [9.303, 3.842, 10.018], [0.134, 1.091, 1.001], [10.283, 3.735, 1.666], [8.514, 4.024, 5.767], [2.924, 1.26, 4.005], [2.152, 6.065, 5.614], [7.037, 9.85, 4.642], [0.666, 1.404, 8.588], [6.043, 10.981, 2.123], [6.768, 6.452, 8.572], [4.193, 9.02, 8.876], [9.249, 10.531, 2.349], [4.03, 7.649, 3.912], [4.642, 8.496, 1.032], [0.259, 2.188, 3.676], [10.723, 7.21, 6.514], [7.575, 6.553, 5.655], [7.507, 1.349, 6.397], [4.409, 0.675, 6.34], [2.549, 0.013, 0.616], [10.372, 10.111, 10.063], [10.251, 5.841, 3.83], [1.987, 3.43, 1.987], [0.027, 4.561, 6.189], [8.973, 8.002, 9.519], [3.849, 3.736, 9.842], [10.388, 0.789, 6.178], [1.845, 10.207, 5.946], [8.063, 2.113, 1.251], [4.354, 9.084, 6.131], [7.056, 7.586, 2.232], [9.963, 9.431, 4.941], [8.634, 1.356, 3.987], [8.601, 9.868, 7.39], [5.895, 3.666, 5.891], [1.752, 9.916, 8.942], [5.853, 3.691, 0.655], [2.847, 5.94, 8.416], [0.98, 10.822, 3.23], [5.179, 6.003, 6.755], [1.934, 2.358, 6.211], [6.375, 10.344, 8.67], [7.388, 5.799, 0.127], [1.75, 2.537, 10.631], [3.941, 3.406, 7.421], [0.818, 4.192, 8.743], [7.403, 9.683, 0.133]], "Zr": [[7.357, 2.72, 4.774], [1.074, 5.914, 7.405], [4.678, 5.235, 8.674], [1.041, 0.343, 10.27], [3.943, 2.62, 5.432], [2.385, 2.701, 8.589], [2.637, 7.798, 9.372], [8.244, 10.408, 9.439], [2.605, 7.976, 5.308], [8.628, 6.008, 9.578], [6.044, 2.15, 1.974], [0.436, 4.142, 0.027], [2.057, 1.378, 2.087]]}}, "structure_relaxed_by_dft": {"cubic_cell_side_angstrom": 11.002, "positions_angstrom": {"Hf": [[8.564, 10.889, 5.467], [1.1, 0.874, 5.057], [3.291, 10.207, 7.496], [9.751, 1.714, 2.256], [7.462, 3.022, 10.502], [7.036, 5.001, 6.997], [9.515, 5.856, 5.639], [3.626, 4.008, 0.798], [5.735, 6.746, 0.753], [10.589, 8.087, 10.724], [10.751, 9.26, 3.18], [7.49, 9.556, 2.16]], "La": [[5.341, 5.773, 4.258], [4.789, 10.449, 10.755], [6.316, 8.318, 7.327], [10.913, 9.306, 7.386], [9.931, 2.803, 7.713], [1.193, 4.328, 4.086], [2.684, 7.373, 1.871], [4.809, 10.469, 4.242], [8.853, 5.715, 2.067], [5.831, 1.592, 8.024]], "O": [[2.004, 5.413, 0.386], [0.512, 7.259, 9.012], [3.63, 4.172, 4.191], [6.597, 3.807, 8.711], [3.498, 0.844, 8.802], [6.076, 1.438, 10.612], [10.214, 6.047, 0.006], [9.021, 5.354, 7.739], [7.203, 4.392, 3.373], [2.178, 8.064, 7.303], [4.445, 6.442, 10.215], [4.467, 5.694, 1.871], [9.96, 8.105, 1.677], [8.302, 1.431, 9.247], [1.303, 8.018, 3.673], [1.565, 8.344, 0.123], [3.935, 2.049, 1.457], [5.617, 1.882, 3.876], [9.287, 3.831, 9.981], [0.107, 0.996, 0.996], [10.234, 3.704, 1.639], [8.502, 3.949, 5.877], [2.971, 1.242, 3.951], [2.177, 6.036, 5.608], [7.113, 9.896, 4.328], [0.709, 1.339, 8.467], [5.889, 10.828, 2.047], [6.739, 6.39, 8.601], [4.207, 8.895, 8.843], [9.218, 10.553, 2.382], [4.024, 7.779, 3.886], [4.616, 8.399, 0.956], [0.323, 2.123, 3.591], [10.699, 7.191, 6.463], [7.55, 6.527, 5.688], [7.448, 1.346, 6.301], [4.401, 0.665, 6.287], [2.545, 10.987, 0.61], [10.335, 10.089, 9.97], [10.275, 5.789, 3.836], [1.945, 3.477, 1.938], [0.02, 4.529, 6.19], [8.872, 8.0, 9.538], [3.78, 3.682, 9.839], [10.375, 0.752, 6.113], [1.88, 10.168, 5.928], [7.981, 2.197, 1.328], [4.394, 9.02, 6.145], [7.027, 7.531, 2.204], [9.927, 9.376, 4.92], [8.699, 1.456, 4.003], [8.535, 9.87, 7.34], [5.889, 3.641, 5.856], [1.789, 9.84, 8.929], [5.775, 3.698, 0.75], [2.813, 5.912, 8.404], [1.045, 10.738, 3.23], [5.162, 5.951, 6.759], [1.943, 2.422, 6.07], [6.325, 10.338, 8.682], [7.365, 5.594, 0.12], [1.638, 2.461, 10.584], [3.937, 3.373, 7.4], [0.82, 4.162, 8.726], [7.402, 9.72, 0.165]], "Zr": [[7.353, 2.813, 4.649], [1.049, 5.894, 7.397], [4.623, 5.157, 8.644], [1.054, 0.331, 10.229], [3.977, 2.634, 5.374], [2.368, 2.663, 8.558], [2.596, 7.745, 9.376], [8.222, 10.403, 9.447], [2.576, 7.951, 5.302], [8.621, 5.992, 9.571], [5.9, 1.944, 1.796], [0.433, 4.155, 0.03], [2.011, 1.384, 2.047]]}}, "run_times": ["melt and quench on the learned potential PET-MAD-S 1.6 (with VASP's single points, to correct its pressure), 6 runs (97 to 102 atoms): 5,037 to 9,894 s each on 4 vCPUs (AMD EPYC).", "r²SCAN+rVV10 relaxation in VASP, 6 runs (97 to 102 atoms): 474 to 1,814 s each on 16 vCPUs (AMD EPYC, Intel Xeon).", "r²SCAN response to a field in VASP, 4 runs (97 to 102 atoms): 2,127 to 4,084 s each on 16 vCPUs (AMD EPYC, Intel Xeon).", "r²SCAN+rVV10 force constants in VASP, 4 runs (97 to 102 atoms): 899 to 1,404 s each on 16 vCPUs (AMD EPYC, Intel Xeon).", "r²SCAN+rVV10 elastic constants in VASP, 6 runs (97 to 102 atoms): 1,483 to 3,264 s each on 16 vCPUs (AMD EPYC, Intel Xeon).", "HSE06 levels in VASP, 4 runs (97 to 102 atoms): 374 to 508 s each on 16 vCPUs (AMD EPYC, Intel Xeon).", "r²SCAN optical spectrum in VASP, 4 runs (97 to 102 atoms): 827 to 1,384 s each on 16 vCPUs (AMD EPYC, Intel Xeon)."]}